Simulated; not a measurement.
{"material": "amorphous Zn₆₉W₁₇Ga₁₄ oxide", "nominal_atomic_percent": {"Ga": 5.81, "O": 58.51, "W": 7.05, "Zn": 28.63}, "how_its_cells_were_made": "The learned potential PET-MAD-S 1.6 cooled 6 melts of about 101 atoms (starting temperature 2200 to 2500 K) at 47 to 56 K/ps, with its pressure corrected to DFT's, to 45% of their starting temperature, and then to 300 K in a few ps. VASP, in r²SCAN+rVV10 without spin, then relaxed each glass's atoms and volume at 0 K. Springs kept the hot anions from pairing. So fast a quench leaves more disorder than a real glass has, and the composition may really crystallise or unmix.", "cell": "Number 1 of 6. One cell's values scatter about the glass's.", "atoms_in_the_cell": {"Ga": 6, "O": 59, "W": 7, "Zn": 29}, "structure": {"method": "A learned potential's quench, last relaxed in r²SCAN+rVV10 by our DFT code.", "cubic_cell_side_angstrom": 10.881, "positions_angstrom": {"Ga": [[9.6, 6.0, 5.97], [4.42, 1.76, 1.2], [1.77, 10.52, 5.48], [0.82, 6.06, 1.07], [4.73, 9.52, 1.79], [2.78, 2.18, 9.82]], "O": [[9.86, 5.82, 4.19], [10.05, 1.19, 1.76], [10.58, 2.65, 4.37], [4.09, 8.76, 9.33], [8.48, 7.15, 6.83], [7.49, 2.31, 3.8], [2.86, 9.63, 4.27], [2.1, 6.22, 10.61], [4.32, 1.13, 10.2], [10.87, 10.81, 5.21], [2.21, 0.9, 8.6], [1.2, 7.02, 2.62], [8.42, 3.44, 0.88], [6.16, 4.26, 5.39], [3.7, 4.22, 6.8], [2.52, 1.3, 5.33], [10.13, 6.4, 0.22], [0.05, 3.56, 9.82], [5.22, 8.33, 6.34], [4.88, 6.36, 10.39], [7.35, 6.88, 4.3], [4.83, 3.68, 0.21], [4.26, 2.65, 2.93], [6.93, 10.83, 8.8], [4.54, 6.63, 3.72], [6.35, 1.69, 1.1], [3.4, 8.38, 1.34], [6.1, 9.69, 0.58], [9.19, 4.23, 6.52], [9.36, 1.99, 8.24], [7.65, 7.86, 9.64], [6.3, 4.93, 2.49], [7.0, 7.28, 1.42], [1.94, 4.26, 4.13], [8.91, 10.0, 0.13], [7.9, 10.88, 3.06], [9.53, 8.68, 2.07], [9.99, 9.85, 8.04], [0.26, 6.15, 7.12], [2.42, 2.35, 0.78], [0.81, 3.48, 7.26], [0.77, 10.26, 2.36], [1.83, 9.31, 6.98], [3.35, 5.2, 1.73], [0.54, 4.28, 1.63], [2.44, 7.05, 5.25], [5.76, 8.76, 3.16], [5.49, 0.39, 4.81], [2.54, 6.81, 7.89], [0.29, 0.64, 10.51], [2.94, 4.02, 9.44], [0.78, 8.97, 10.83], [6.11, 2.95, 7.95], [7.97, 1.43, 6.04], [7.85, 9.73, 5.49], [5.87, 5.88, 7.82], [3.93, 0.22, 2.12], [8.81, 4.79, 8.97], [10.82, 8.07, 5.42]], "W": [[1.38, 7.56, 6.53], [10.06, 3.59, 8.2], [6.21, 6.69, 2.98], [3.71, 5.13, 10.86], [10.65, 10.2, 0.8], [7.24, 0.4, 4.7], [5.45, 4.31, 7.01]], "Zn": [[7.85, 6.37, 8.46], [2.57, 8.16, 10.49], [0.31, 2.46, 0.7], [0.46, 0.11, 8.6], [3.63, 10.55, 9.06], [7.0, 7.96, 5.99], [2.09, 4.88, 7.87], [9.72, 9.6, 6.18], [1.43, 2.87, 5.45], [7.42, 1.49, 7.89], [5.84, 8.15, 10.29], [2.69, 5.97, 3.6], [8.41, 9.63, 9.06], [7.6, 9.37, 1.9], [10.88, 4.38, 3.5], [10.28, 7.55, 3.42], [4.34, 7.55, 7.78], [6.62, 3.72, 0.81], [8.2, 1.8, 1.93], [3.75, 0.92, 3.91], [8.82, 3.0, 5.09], [10.66, 0.85, 3.57], [6.34, 0.53, 10.47], [8.78, 7.67, 0.41], [5.86, 3.39, 3.66], [4.38, 8.56, 4.69], [2.5, 3.46, 2.45], [2.05, 8.84, 2.65], [9.45, 4.68, 0.06]]}}, "density": {"method": "The volume that VASP's r²SCAN+rVV10 gave after the learned potential's quench.", "known_error": "It was 4% from the measured density (root mean square) in 45 oxide glasses and dense films.", "g_per_cm3": 5.86}, "thermal_conductivity": {"method": "Calculated by the harmonic theory of Allen and Feldman, in r²SCAN+rVV10 without spin, by our plane-wave PAW DFT code. That relaxed the cell's atoms again at its volume, to 0.003 eV/Å, and found its force constants by perturbation theory, at 500 eV and Γ. They were interpolated to 4×4×4 wavevectors, with the long-ranged forces of the Born charges. A mode's diffusivity sums its couplings to the others by the heat flux, and we gave that sum's delta function a Gaussian's standard deviation of 0.95 meV, which is four spacings of the lower half of the modes. The modes have Bose–Einstein statistics, and the structure is frozen at every temperature. Anharmonicity, the long free paths of sound waves, any electrons' heat and a film's interfaces are left out.", "known_error": "It usually reads low, and it failed its check on films. For about 55 bulk oxide glasses at room temperature, it gave a median 0.8 of the measured value, and 0.65 to 1.1 for eight in ten. About a quarter of those were measured as diffusivities, which we multiplied by our own heat capacities. For 19 oxide and nitride films the median was 0.8 too, but that range was 0.5 to 1.6, and it predicted the changes between one laboratory's films no better than assuming none. In–Zn and In–Ga–Zn oxides read 0.45 to 0.75, and no oxide of Hf or Zr could be checked. Other temperatures are nearly unchecked, and the cold values can be much lower still, as Si₃N₄'s was at 100 K.", "at_300_k_w_per_m_k": 0.627, "along_x_y_and_z_at_300_k_w_per_m_k": [0.658, 0.652, 0.571], "by_temperature_w_per_m_k": {"100 K": 0.39, "150 K": 0.488, "200 K": 0.552, "250 K": 0.596, "300 K": 0.627, "400 K": 0.666, "500 K": 0.687, "600 K": 0.7}}, "dielectric_response": {"method": "Perturbation theory in r²SCAN+rVV10 by our DFT code, on a shifted 2×2×2 mesh, with the ions' part from the harmonic modes at Γ. One soft mode can dominate that part in a cell.", "known_error": "These weren't themselves checked against measurements. In 356 oxide cells both constants were a median 2% above those of a method in VASP, whose static constant erred by about 25% against measured oxides. That one was 1.6 to 1.8 times too high for five of nine films with much La or Zr, and only 0.4 to 0.6 of the four highest measured constants, those of Nb₂O₅, SrTa₂O₆, LaLuO₃ and a bismuth borate.", "electronic_dielectric_constant": 3.9, "static_dielectric_constant": 12.2, "mean_born_charges_e": {"Ga": 2.83, "O": -1.97, "W": 5.07, "Zn": 2.19}}, "run_times": ["r²SCAN+rVV10 relaxation, perturbation theory with a field and Allen–Feldman sums in our DFT code (101 atoms): 553 s on 16 vCPUs (AMD EPYC)."]}